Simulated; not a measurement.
{"formula": "PtS", "space_group": "P4_2/mmc", "property": "an insulator's gap by self-consistent GW, with excitons in the screening", "method": {"name": "QSGW with the vertex, starting from the crystal as relaxed in r²SCAN", "program": "VASP 6.6.1; our DFT code", "as_run": ["QSGW with the vertex, by VASP on top of our DFT code's G₀W₀, on the structure that r²SCAN relaxed in our DFT code, without spin–orbit coupling or phonons. Starting from HSE06, the levels and orbitals are iterated in both G and the screening, first plainly and then with the attraction between electrons and holes in the screening."], "by_quantity": ["band gap, least direct gap: QSGW with the vertex"], "in_general": "Quasiparticle self-consistent GW, with a vertex that adds the attraction between electrons and holes to its screening, and so removes most of plain QSGW's excess. A like method missed measured gaps by 0.3 eV on average over 101 crystals (Großmann and colleagues, 2025). Spin–orbit coupling and phonons, which both narrow gaps, are left out. Our DFT code calculates the first step and VASP the further cycles. Our own scripts extrapolate the first step in plane waves and k-points, add the cycles' change, corrected for their coarse mesh, and interpolate onto denser bands."}, "notes": ["QSGW with the vertex, by VASP on top of our DFT code's G₀W₀, on the structure that r²SCAN relaxed in our DFT code, without spin–orbit coupling or phonons. Starting from HSE06, the levels and orbitals are iterated in both G and the screening, first plainly and then with the attraction between electrons and holes in the screening.", "The attraction between electrons and holes makes the electrons screen more strongly, and that is what narrows the gap.", "Spin–orbit coupling on Pt can narrow the gap by tenths of an eV or more where its p or d states form a band edge, above all a degenerate one."], "structure": {"cell": {"a": 3.495, "c": 6.112}, "sites": [["Pt", "2c", 0, 0.5, 0], ["S", "2e", 0, 0, 0.25]], "relaxed_in": "r²SCAN", "starting_structure": "a measured one from the Crystallography Open Database"}, "values": {"band_gap_by_QSGW_with_the_vertex_in_eV": 1.57, "least_direct_gap_by_QSGW_with_the_vertex_in_eV": 1.57}, "notes_on_the_results": {"notes": ["Band gap by QSGW with the vertex: 1.57 eV, direct, at M. Other k-points, in another valley or along a flat band, lie so near an edge in energy that whether the gap is direct is too close to tell.", "Between the two edge states HSE06 gives a gap of 2.27 eV, one step of GW from it gives 1.89, QSGW gives 1.75 and QSGW with the vertex gives 1.57."], "on_the_method": {"caveats": ["The vertex's step is from 32 k-points, with 16 filled bands and 19 empty ones. The numerical error is about ±0.15 eV, its largest part from the first step's extrapolations."], "uncertainty_of_the_calculation": {"band gap": "0.15 eV"}}}, "run_times": {"this_calculation": ["Our DFT code, G₀W₀@HSE06 quasiparticle energies with their ground state, 2 runs (4 atoms, 194 bands, 100 eV screening cutoff): 76 s (64 k-points) and 3.2 min (128 k-points) on 4 vCPUs (AMD EPYC).", "Our DFT code, G₀W₀@r²SCAN quasiparticle energies with their ground state, 4 runs (4 atoms, 8 k-points): from 7 s (194 bands, 100 eV screening cutoff) to 6.4 min (1,380 bands, 400 eV screening cutoff) on 4 vCPUs (AMD EPYC), summing to 7.6 min.", "Our DFT code, r²SCAN single point with band energies, 2 runs (4 atoms, 294 k-points): 2 s (bands at 21 k-points) and 2 s (bands at 2 k-points) on 4 vCPUs (AMD EPYC)."]}}